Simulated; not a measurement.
{"formula": "Ca4IrAu", "space_group": "C2/c", "property": "relaxed structure and formation energy", "method": {"name": "r²SCAN", "program": "dft", "known_error": "On alloys and other crystals with few anions or none in our tests, it missed measured formation enthalpies by 0.05 eV per atom and volumes by 1.5% on average. Its competing phases and elements may have used any of our builds. Put on one zero, their energies agreed within 0.13 meV per atom in nine of ten, but about one magnetic run in fifty ended in another state."}, "notes": ["A learned potential took the relaxation's first steps, and DFT finished it. No distortion of lower symmetry was looked for, except any that an order of spins or orbitals brings, so the crystal may be unstable against one.", "The values with spin–orbit coupling rest on a further run, with no atom moved. All the others leave it out.", "The hull is built from a list of measured and predicted phases of these elements, in the same method. Most of those were relaxed by a learned potential and then loosely by DFT, which in a few left the potential's cell as it was.", "In our tests the cohesive energies of 22 transition metals missed by 0.4 eV per atom on average, and a compound carries its elements' errors in proportion.", "The states at the Fermi level are averaged over about 0.1 eV.", "A label such as Ca1 counts that element's sites, in the structure's order.", "The formation energy is relative to fcc Ca, fcc Ir and fcc Au.", "Our list of phases has no other structure of this formula, so none was compared."], "values": {"formation_energy_eV_per_atom": -0.527, "energy_above_hull_meV_per_atom": 0, "cohesive_energy_eV_per_atom": 3.67, "band_gap_eV": 0.0, "states_at_fermi_level_per_eV_per_atom": 0.49, "unenhanced_sommerfeld_coefficient_mJ_per_K2_per_mol_of_atoms": 1.15, "density_g_per_cm3": 5.42, "volume_Å3_per_atom": 28.07, "magnetic_order": "none", "formation_energy_with_spin_orbit_eV_per_atom": -0.518, "band_gap_with_spin_orbit_eV": 0.0, "states_at_fermi_level_with_spin_orbit_per_eV_per_atom": 0.5, "dimensions_of_bonding": 3, "is_polar": false, "nearest_neighbours_Å": {"Ca–Ir": 2.88, "Ca–Au": 3.04}, "neighbours": {"Ca1": "2 Ir at 2.96 Å, 2 Au at 3.13 and 3.16 Å and 8 Ca at 3.41 to 3.82 Å", "Ca2": "2 Ir at 2.88 and 2.93 Å, 2 Au at 3.04 and 3.23 Å and 8 Ca at 3.41 to 3.79 Å", "Ir": "8 Ca (2 at 2.88, 2 at 2.93 and 4 at 2.96 Å) and 2 Ir at 3.20 Å", "Au": "8 Ca at 3.04 to 3.23 Å"}, "lowest_mixture_of_other_formulas": [{"formula": "Ca5Ir2", "space_group": "C2/c", "share_of_atoms": 0.583, "formation_energy_eV_per_atom": -0.347, "structure_is_from": "Alexandria"}, {"formula": "Ca3Au2", "space_group": "R-3", "share_of_atoms": 0.417, "formation_energy_eV_per_atom": -0.747, "structure_is_by_analogy": true}], "energy_above_that_mixture_meV_per_atom": -14}, "structure": {"cell": {"a": 9.244, "b": 13.486, "c": 6.399, "beta": 122.38}, "sites": [["Ca", "8f", 0.119, 0.1716, 0.0885], ["Ca", "8f", 0.2073, 0.4398, 0.2781], ["Ir", "4e", 0, 0.0014, 0.25], ["Au", "4e", 0, 0.6372, 0.25]], "relaxed_in": "r²SCAN", "before_relaxation": {"source": "a calculated one from the Alexandria database", "space_group": "C2/c", "cell": {"a": 9.277, "b": 13.54, "c": 6.404, "beta": 121.75}, "sites": [["Ca", "8f", 0.1183, 0.1716, 0.0876], ["Ca", "8f", 0.2079, 0.4389, 0.2819], ["Ir", "4e", 0, 0.0013, 0.25], ["Au", "4e", 0, 0.6368, 0.25]]}}, "notes_on_the_results": {"notes": ["The relaxed crystal is itself among the listed phases, one from Alexandria.", "No lower state came from starting with parallel spins."]}, "run_times": {"relaxation_and_ground_state": ["The learned potential PET-MAD, first guess at the structure, which DFT may not use (12 atoms): 14 s on 4 vCPUs (AMD EPYC).", "r²SCAN single point, 2 runs (12 atoms): 16 s (105 k-points, light settings) and 25 s (36 k-points, spin-polarised) on 4 vCPUs (AMD EPYC).", "r²SCAN single point, 3 runs (12 atoms): from 13 s (105 k-points, spin-polarised, light settings) to 14 s (288 k-points) on 16 vCPUs (AMD EPYC), summing to 41 s.", "r²SCAN relaxation (12 atoms, 120 k-points, 4 steps): 14 s on 16 vCPUs (AMD EPYC).", "r²SCAN single point with band energies (12 atoms, 150 k-points, bands at 215 k-points): 22 s on 16 vCPUs (AMD EPYC).", "r²SCAN single point with density of states (12 atoms, 60 k-points, 480-point k-mesh for the density of states): 22 s on 16 vCPUs (AMD EPYC).", "r²SCAN+SOC single point with density of states (12 atoms, 60 k-points, 480-point k-mesh for the density of states): 51 s on 16 vCPUs (AMD EPYC).", "Together these used 44 vCPU-minutes."]}}